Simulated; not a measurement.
{"formula": "In2O(PO4)", "space_group": "P-1", "property": "point defect", "of": {"defect": "S on O's site", "site": ["O", "2i", 0.2559, 0.9865, 0.0359]}, "method": {"name": "r²SCAN supercell at one k-point, searched from several starting structures in PBEsol, corrected for its size, and set against HSE06's band edges", "program": "VASP 6.6.1, with our DFT code for the band edges and the permittivity, and pydefect 0.10.1 for the correction", "known_error": "This sort of defect wasn't checked systematically, but donors' levels deeper than 0.1 eV were 0.4 eV from measured ones on average, and anion vacancies' 0.6 eV, and localised holes were up to 0.8 eV too deep; formation energies were 0.5 eV off for Schottky and Frenkel pairs, nearly all in halides, and a like calculation of neutral oxygen vacancies was 0.8 eV off."}, "notes": ["The remaining notes are on the crystal's structure and ground state.", "The gap in r²SCAN is typically 20 to 30% too narrow, by our tests."], "caution": "Some of these results are doubtful; see the notes after them.", "values": {"host_band_gap_eV": 3.35, "stable_charges": [2, 1, 0], "transition_levels": [{"charges": "+2/+1", "above_valence_band_eV": null, "below_conduction_band_eV": null}, {"charges": "+1/0", "above_valence_band_eV": 1.09, "below_conduction_band_eV": 2.26, "kind": "hole localised at the defect"}], "formation_energy_with_fermi_level_at_valence_band_top_eV": {"+2": -0.46, "+1": 0.26, "0": 1.34}, "formation_energy_with_fermi_level_in_mid_gap_eV": 1.34, "growth_for_these_energies": {"favours_the_defect": "most", "chemical_potentials_from_elements_at_0_K_eV": {"S": -1.03, "O": -2.88}, "in_equilibrium_with": ["solid InPO₄ from the Materials Project", "solid InS from the Materials Project"]}, "unpaired_electrons": {"+2": 0, "+1": 1, "0": 0}, "capture_of_a_carrier": {"charge_before": 1, "captures": "electron", "zero_phonon_line_eV": 2.26, "relaxation_energy_eV": 0.97, "mean_phonon_energy_meV": 48, "huang_rhys_factor": 20.2, "classical_barrier_to_nonradiative_capture_eV": 0.43, "emission_peak_if_radiative_eV": 1.29, "emission_width_at_300_K_eV": 0.59}}, "structure": {"cell": {"a": 5.259, "b": 6.368, "c": 6.832, "alpha": 107.64, "beta": 109.26, "gamma": 95.76}, "sites": [["In", "2i", 0.0693, 0.2878, 0.0127], ["In", "2i", 0.3332, 0.8689, 0.7297], ["P", "2i", 0.334, 0.3195, 0.6042], ["O", "2i", 0.1014, 0.3064, 0.3896], ["O", "2i", 0.2085, 0.1752, 0.7112], ["O", "2i", 0.2559, 0.9865, 0.0359], ["O", "2i", 0.4216, 0.7674, 0.4375], ["O", "2i", 0.4434, 0.5639, 0.7749]], "relaxed_in": "r²SCAN", "starting_structure": "a measured one from the Crystallography Open Database"}, "ground_state": {"method": "r²SCAN", "program": "our DFT code", "energy_above_hull_meV_per_atom": 0, "magnetic_order": "none"}, "notes_on_the_results": {"notes": ["Charges from +2 to −2 were calculated, in a supercell of 80 atoms whose images lie 10.5 Å apart. There, at one mean-value k-point, away from Γ, VASP relaxed 19 defect structures with PBEsol, and then, with r²SCAN, the best at each charge that the defect held. A relaxation stops, often at its first step in the second functional, once it is predicted to gain under 4 meV more in the first or 8 meV in the second, and that gain is counted. One that runs out of steps may have up to 50 meV left. The size correction (after Kumagai and Oba) uses a static permittivity of 11.3 to 13.2 by axis. Of three sites it is on the one that is lowest at a charge of 0, by 0.57 and 0.71 eV in PBEsol. Its other charges were started only there, and on another site its levels may differ. Of the five sites that O has, only three were calculated.", "Aligned by the mean electrostatic potential, HSE06's valence-band top lies 0.39 eV below r²SCAN's, and its conduction-band bottom 0.21 eV above r²SCAN's, whose gap is 2.75 eV with the supercell's settings. Unless it is said below, a deep level stays put while those edges move, so its depth changes by that edge's shift.", "The level (+2/+1) isn't settled, since if the localised hole comes out too deep, it comes out too near the valence band. The crossing (+2/0) doesn't depend on that, and lies 0.90 eV above the valence-band top. At the level (+1/0) the hole is localised on and around one O (one with 3 In neighbours). Its energy is taken from the orbital that it empties, in the distorted cell with that orbital filled, since r²SCAN would spread it out, and moves with the valence-band top from r²SCAN to HSE06.", "At a charge of 0, it has 4 In at 2.41 to 2.55 Å and 1 O at 2.70 Å, where O had 4 In at 2.12 to 2.26 Å and 1 O at 2.61 Å, and lies 0.3 Å off the site. At a charge of +2, it has 1 O at 1.70 Å, where O had 4 In at 2.12 to 2.26 Å (of which 4 In are now 2.47 to 2.90 Å away), and lies 0.7 Å off the site, and one In atom has moved 0.9 Å away from the defect's site. At a charge of +1 the defect has the localised hole. 48% of its orbital is on one O, with 27% on one S nearby. The O's 3 bonds to In, of 2.07 to 2.13 Å, lengthen by between 0.04 and 0.10 Å.", "At a charge of +1 the defect can capture an electron from the conduction-band bottom, which frees 2.26 eV. The atoms then move, by 5.1 amu^½ Å in mass-weighted distance, and give 0.97 eV to phonons, so the emission peaks at 1.29 eV. Of that relaxation, 0.31 eV is the correction for the cell's size, mostly for the ions' polarisation beyond it. The motion and its forces are only those within the cell. By the forces that set off that motion, the phonons' mean energy is 48 meV, and so the Huang–Rhys factor is 20. That makes the band 0.51 eV wide at half its height in the cold, and 0.59 eV at 300 K. The two states' parabolas cross 0.43 eV up, which is the classical barrier to capture without light. Any error in HSE06's gap passes into these energies. Stiff modes rule the phonons' mean energy, so the Huang–Rhys factor is a lower bound. In our tests in GaN, this method's emission peaks were 0.15 to 0.9 eV too low.", "By this method a hole also traps itself in the perfect crystal, by 0.92 eV, so no more than the rest of its depth binds it to the defect.", "These numbers aren't settled, and are only for information. Counted from the valence-band top, the runs put the level (+2/+1) at 0.71 eV.", "O₂ is taken as no richer than at 1000 K and 1 bar, and all else is at 0 K. With the Fermi level less than 0.23 eV above the valence-band top its energy is below zero, so it would form until it had pushed the Fermi level back.", "The charge +1 is stable by only 0.19 eV, which is within this method's error, so it may not be stable at all. An electron that might trap itself beside it wasn't sought. Only the nearest neighbours are listed, so longer bonds may be left out. HSE06 often makes so wide a gap too narrow, by a few tenths of an eV or, in the widest, by over 2 eV, so levels may lie further from one edge or both than is given, and one just inside the true gap may be missed. The edges' error also passes into the formation energies of charged states, and of those with a shallow or localised carrier."]}, "run_times": {"this_property": ["Our DFT code, r²SCAN single point (16 atoms, 48 k-points): 12 s on 4 vCPUs (AMD EPYC).", "Our DFT code, HSE06 single point with band energies (16 atoms, 48 k-points, bands at 2 k-points): 2.2 min on 16 vCPUs (AMD EPYC).", "Our DFT code, r²SCAN single point with band energies (16 atoms, 120 k-points, bands at 4 k-points): 8 s on 16 vCPUs (AMD EPYC).", "Our DFT code, r²SCAN DFPT Γ-point phonons, permittivity and Born charges with their ground state (16 atoms, 80 k-points, further k-points of its own for the field's response): 50 s on 16 vCPUs (AMD EPYC).", "pydefect, finite-size charge corrections, 26 runs: 2 to 7 s each on 4 vCPUs, summing to 83 s.", "Its runs, timed or not, include those on the perfect crystal, and any on an element, but not those behind its hull of competing phases."]}}